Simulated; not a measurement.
{"formula": "ZrSbS4", "space_group": "C2/m", "property": "electric field gradients and quadrupole couplings", "method": {"name": "r²SCAN+rVV10", "program": "dft", "known_error": "In our tests on 74 crystals, 83 quadrupole couplings of various elements lay typically 10% from the measured ones, and within 25% four times in five, though small ones can be far off."}, "notes": ["The gradients are for atoms at rest. Vzz is the tensor's principal value of largest size. A coupling is the size of eQVzz/h, for the isotope's tabulated quadrupole moment Q (Stone, IAEA, INDC(NDS)-0833, 2021). A site's number counts its element's sites in the structure's order.", "Spin–orbit coupling is left out, which can move the gradients at and beside Sb. In our tests it moved some heavy elements' by next to nothing, and Bi's in Bi₂Se₃ by over half."], "caution": "Some of these results are doubtful; see the notes after them.", "values": {"sites": {"Zr": {"Vzz_1e21_V_per_m2": 1.74, "asymmetry": 0.46, "isotope": "91Zr", "quadrupole_coupling_size_MHz": 7.4, "highest_NQR_line_MHz": 2.14}, "Sb": {"Vzz_1e21_V_per_m2": 3.17, "asymmetry": 0.39, "Vzz_axis": "at 51° to its shortest bond (to S)", "isotope": "121Sb", "quadrupole_coupling_size_MHz": 41.7, "highest_NQR_line_MHz": 12.2}, "S1": {"Vzz_1e21_V_per_m2": -11.1, "asymmetry": 0.06, "isotope": "33S", "quadrupole_coupling_size_MHz": 18.7, "highest_NQR_line_MHz": 9.35}, "S2": {"Vzz_1e21_V_per_m2": 10.5, "asymmetry": 0.08, "isotope": "33S", "quadrupole_coupling_size_MHz": 17.6, "highest_NQR_line_MHz": 8.81}}}, "structure": {"cell": {"a": 13.412, "b": 3.677, "c": 6.515, "beta": 118.96}, "sites": [["Zr", "2a", 0, 0, 0], ["Sb", "2d", 0, 0.5, 0.5], ["S", "4i", 0.1255, 0, 0.4509], ["S", "4i", 0.3782, 0, 0.0461]], "relaxed_in": "r²SCAN+rVV10", "starting_structure": "a calculated one from the Alexandria database"}, "ground_state": {"method": "r²SCAN+rVV10", "program": "dft", "energy_above_hull_meV_per_atom": 90, "magnetic_order": "none"}, "notes_on_the_results": {"notes": ["By Löwdin's projections, Sb's p orbital along the axis of Vzz holds 0.77 electrons, and the two across it 0.79 each on average. These counts move charge from anions to cations, so they compare only between sites with like neighbours, and to about 0.03 electron. In our tests an imbalance of under 0.2 electron followed the gradient poorly.", "At Zr, S1 and S2, a coarser mesh of k-points may change the gradient by up to a quarter, or by 0.04 × 10²¹ V/m² where it is small."]}, "run_times": {"this_property": ["r²SCAN+rVV10 single point with electric field gradients, 2 runs (6 atoms): 11 s (1,296 k-points) and 20 s (3,024 k-points) on 16 vCPUs (AMD EPYC).", "r²SCAN+rVV10 single point (6 atoms, 648 k-points): 9 s on 16 vCPUs (AMD EPYC).", "Together these used 11 vCPU-minutes."]}}